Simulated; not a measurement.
{"fragment": "SiH3CH3", "formula": "SiCH6", "covered_by": "Me-amd*, 5 in the cell, or 3.2 a nm²", "abbreviations": {"Me-amd": "N,N'-dimethylacetamidinate, C4H9N2"}, "face": "CoSi(100)", "about": "Part of a network of reactions for the thermal atomic layer deposition of CoSi on itself. The slab was cut from the crystal at rev-vdW-DF2's lattice (a = 4.419 Å), and is 7.5 Å thick, with its lowest 50% of atoms held and Co and Si outermost. In rev-vdW-DF2 it had the lowest surface energy, by only 1 to 3%, of 29 endings of 6 low-index faces that aren't polar, each in its smallest cell, at chemical potentials midway between those of the film's equilibria with its two neighbouring solids. In rev-vdW-DF2's tests of this slab with Cl, CO and an adatom, a finer k-mesh than the energies' moved an energy of adsorption by up to 0.008 eV (0.5%), a wider cell (where the site was the same) by 0.005 eV (0.3%), and more held layers by 0.01 eV (0.7%), where the percentages are of those energies' mean size. The clean slab has no moment in rev-vdW-DF2, but r²SCAN+rVV10 has a magnetic state that is 20 meV an atom lower, which isn't used.", "method": "Plane-wave PAW DFT in our DFT code. rev-vdW-DF2 made the structures and vibrations, from starts that learned potentials proposed, and r²SCAN+rVV10, optB88-vdW and RPBE are single points on those structures. optB88-vdW is close kin to rev-vdW-DF2, so their agreement shows little. RPBE has no dispersion, so it binds large fragments too weakly, to the slab and to each other. A star marks what is adsorbed. Energies are electronic, with no zero-point energy unless they say so. PET-MAD ran with D3 dispersion. The slab is Co64Si64, with its lowest 64 atoms held, in a cell of 1.56 nm² by 27.5 Å, with a dipole correction. Its k-mesh is 2×2 shifted for structures and 2×2 shifted for energies, which are extrapolated from a Gaussian smearing of 0.2 eV. Each energy had a search for lower electronic states. rev-vdW-DF2's also tested for a magnet, and the other methods have spin only where it found one. In a bond or a structure the slab's atoms are marked (s) and the layer's (l), and z is from the slab's highest atom under the layer alone. Atoms count as bonded within 1.22 times the sum of their covalent radii plus 0.1 Å, and hollows of different stacking aren't told apart. Wavenumbers are with the slab held still, so by the reduced mass the stretch of a bond to one of its atoms is too low, by up to about half where that atom is much the lighter. The layer is held still too, so the stretch of a heavy atom's bond to one of its light atoms can be several times too low. The layer's copies are spectators, and whatever the equation names is added to them. Every structure has that same count, which stay whole on the slab but are arranged anew, and its energy is taken against the layer alone, as its own search arranged it, which needn't be the lowest way. What is added can squeeze the spectators into the rest of a small cell, which can cost more than on a wide face at this coverage. Only a metal atom that is added, bare or in a complex, may bond to spectators, and not if one of its ligands is their like. Any other bond to one counts as another species, and so as another step. Whether such a layer would form, or last at a process's temperature, isn't tested here.", "the_layer_alone_in_rev-vdW-DF2": {"copies_by_their_bonds": {"N to 1 Co; N to 1 Si": 5}}, "known_errors": ["Against 9 binding energies of H, O and small molecules on Ru, Rh and Ir, derived from measurements, the mean absolute error was 0.33 eV (29% of the mean size) in rev-vdW-DF2, 0.49 (43%) in r²SCAN+rVV10, 0.33 (29%) in optB88-vdW and 0.29 (25%) in RPBE. In rev-vdW-DF2, all of them were too strong. RPBE's error is mostly that of NH₃ and two alkanes, which it binds too weakly or not at all. In rev-vdW-DF2, 7 differences between them of over 0.2 eV (0.61 on average) were 25% off, and 100% had the right sign. So rev-vdW-DF2 missed our pass mark (0.2 eV and 25%, with differences under 50% off and 85% right in sign). Trends between faces are barely tested. No measured case had a halogen, a precursor or a large ligand, or was on Mo or a compound.", "That check is of clean faces. Among spectators only two values were checked, water's binding among O on Ru and CO's barrier to burning among O on Rh (with 0.44 of a layer, against the measured 0.5), and the mean absolute error was 0.18 eV (20% of the mean size) in rev-vdW-DF2, 0.33 (37%) in r²SCAN+rVV10, 0.18 (21%) in optB88-vdW and 0.27 (30%) in RPBE. These are too few for a pass.", "A lower arrangement may exist. A fragment that is no step's reactant has seldom had such a start.", "Of 161 random states and tops on covered faces, a search twice as long from another seed found one lower by over 0.1 eV for 29 (18%), by 1.12 eV at most, and only a higher one for 25. It found one for 1 of the 2 that had none.", "In 14 random cases with no spin in the narrower cells, VASP's r²SCAN+rVV10 gave the saddles' heights over their two ends within 0.008 eV of this program's on average (1.0% of their mean size), and 0.04 eV at worst."], "search": "The learned potential PET-MAD relaxed 56 starts, and then 48 changes to the lowest. The starts brought the free molecule down onto the layer or into a hole in it, or took its poses from the clean face, so a lower form may lie behind a barrier. Some were set aside, as it broke up (6 starts). Another learned potential relaxed the lowest again. DFT relaxed 4 of the proposed structures.", "reaction": "SiH3CH3(g) → SiH3CH3*", "its_energy_eV": {"covered": {"rev-vdW-DF2": -0.55, "r²SCAN+rVV10": -0.79, "optB88-vdW": -0.54, "RPBE": 0.82, "range": "1.61 eV, 239% of their mean size (0.25 eV without RPBE)", "signs": "differ, but only by RPBE's"}, "clean": {"rev-vdW-DF2": -1.22, "r²SCAN+rVV10": -1.47, "optB88-vdW": -1.11, "RPBE": -0.52}}, "rise_from_the_clean_face_eV": {"rev-vdW-DF2": 0.66, "r²SCAN+rVV10": 0.68, "optB88-vdW": 0.57, "RPBE": 1.34, "range": "0.77 eV, 95% of their mean size (0.11 eV without RPBE)", "signs": "agree"}, "entrance": "PET-MAD pressed the molecule through the layer onto the slab and lifted it off in several ways, and DFT relaxed only the highest point of the lowest one or two, with the height of its centre held and springs that keep its bonds from stretching far, which can raise it. A point whose layer then moved by over 0.8 Å is passed over, so the easiest way in may be lower. It lay 5.5 Å from the slab, and at -0.31 eV against the free molecule in rev-vdW-DF2. So no clear barrier over the gas was seen, but the potential may hide one further in. The layer moved by up to 0.7 Å in that relaxation, so a point further in may lie higher.", "in_rev-vdW-DF2": {"bonded": "Si to 1 Co and 1 Si; H to 1 Co", "bonded_on_the_clean_face": "Si to 1 Co and 1 Si; H to 1 Si; H to 1 Co", "bonds_to_the_slab_Å": {"Si5–Co(s)": [2.35], "Si5–Si(s)": [2.91], "H7–Co(s)": [1.53]}, "own_bonds_Å": {"C1–H2": 1.1, "C1–H3": 1.1, "C1–H4": 1.1, "C1–Si5": 1.93, "Si5–H6": 1.52, "Si5–H7": 1.73, "Si5–H8": 1.49}, "bader_charge_e": -0.14, "bader_charges_e": {"C1": -0.64, "H2": -0.01, "H3": -0.02, "H4": -0.01, "Si5": 2.29, "H6": -0.65, "H7": -0.43, "H8": -0.66}, "work_function_eV": {"the_layer_alone": 2.56, "with_it": 2.68}, "wavenumbers_cm-1": "96 128 163 166 220 272 305 578 610 664 682 849 886 928 1048 1218 1409 1416 1836 2001 2139 2934 3014 3046", "to_the_nearest_spectators_Å": ["H7–H(l) 2.10", "Si5–H(l) 2.52", "Si5–H(l) 2.66"], "structure_Å": "C1 0.00 0.00 3.88; H2 0.77 -0.29 4.61; H3 -0.21 1.06 4.04; H4 -0.91 -0.57 4.12; Si5 0.76 -0.41 2.16; H6 0.90 -1.91 2.36; H7 -0.25 0.69 1.30; H8 2.11 0.21 2.29; Si(s) 1.09 -2.06 -0.22; Co(s) 0.09 0.06 -0.05; H(l) -1.10 2.48 2.00; H(l) -1.65 -1.13 2.17; H(l) 2.84 -1.66 3.24"}, "notes": ["Some of the clean face's values are from a cell of another width."], "doubts": ["Some of these results are doubtful; see the notes after them."], "notes_on_the_results": {"doubts": ["On PET-MAD 6 of 56 starts of SiH3CH3* broke up, so it may split where it reaches the slab, as most of those starts put it in a ready hole in the layer. Its state is only the lowest that stayed whole.", "On PET-MAD 10 of 40 starts of SiH3CH3* on the clean face broke up, so it may split as it lands. Its state is only the lowest that stayed whole."]}, "run_times": ["a search for a fragment's layers with the learned potential PET-MAD (248 atoms): 10,028 s on 16 vCPUs (AMD EPYC).", "anneals by molecular dynamics, and relaxations with a learned potential, and not DFT (203 atoms): 44 s on one shared H100.", "relaxations with a learned potential, and not DFT, 2 runs (203 to 211 atoms): 2 s each on one shared H100.", "rev-vdW-DF2 relaxation of a slab in our DFT code, 8 runs (203 to 211 atoms): 301 to 1,072 s each on 16 vCPUs (AMD EPYC, Intel Xeon).", "rev-vdW-DF2 single point on a slab in our DFT code, with a search for lower electronic states, 6 runs (203 to 211 atoms): 77 to 4,080 s each on 16 vCPUs (AMD EPYC, Intel Xeon).", "a search for a fragment's poses with the learned potential PET-MAD (136 atoms): 539 s on 16 vCPUs (Intel Xeon).", "a search for a fragment's poses among spectators with the learned potential PET-MAD (211 atoms): 2,642 s on 16 vCPUs (AMD EPYC).", "r²SCAN+rVV10 single point on a slab in our DFT code, with a search for lower electronic states, 4 runs (203 to 211 atoms): 268 to 1,193 s each on 16 vCPUs (AMD EPYC, Intel Xeon).", "optB88-vdW single point on a slab in our DFT code, with a search for lower electronic states, 4 runs (203 to 211 atoms): 76 to 188 s each on 16 vCPUs (AMD EPYC, Intel Xeon).", "RPBE single point on a slab in our DFT code, with a search for lower electronic states, 4 runs (203 to 211 atoms): 45 to 136 s each on 16 vCPUs (AMD EPYC, Intel Xeon).", "rev-vdW-DF2 force constants of an adsorbate by finite differences in our DFT code, 2 runs (211 atoms): 957 to 1,101 s each on 16 vCPUs (AMD EPYC, Intel Xeon).", "rev-vdW-DF2 relaxation with a molecule's height held in our DFT code, with the learned potential PET-MAD choosing the steps, 2 runs (211 atoms): 146 to 423 s each on 16 vCPUs (AMD EPYC, Intel Xeon)."]}